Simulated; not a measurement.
{"material": "amorphous SiO₂/largely crystalline HfO₂ with an oxide layer of 50% Li and 50% Sc", "family": "dipole layers between amorphous silica and largely crystalline hafnia", "design": {"dopant": "Sc", "codopant": "Li", "share": 50}, "added_cations_1e14_per_cm2": {"Li": 3.63, "Sc": 3.63}, "method": "Learned potentials made this structure. NEP89 quenched the two films, and PET-MAD relaxed them, and then, with every mass set to 25 u, melted the middle of the stack at 5000 K, held it at 3200 K for 4.5 ps, cooled it to 1400 K in 9 ps and then to 100 K, and relaxed it. r²SCAN at 500 eV (PAW, Γ point, dipole correction) then relaxed it for up to 12 steps, towards 0.12 eV/Å. Atoms tagged 0 stayed where the potentials put them, and those tagged 2 moved as one body. The undoped stacks' and crystalline oxides' values were calculated beforehand in the DFT code, with the same PAW files. A threshold shift is the vacuum step of a blank, which is the same stack with a layer of HfO₂, less this stack's.", "check_against_measurements": "This method missed its check: for six elements, differences between mean shifts were 0.32 V off, where 0.25 was allowed and predicting no change gives 0.44. That supports a large change's direction, and not its size. The other quantities are unchecked. No measured shift was compared for Li. Measured with Sc alone, in other stacks: −0.05 V for a whole film of its oxide, with fixed charge taken out (Adachi et al., ECS Transactions 11(4), 157, 2007).", "limits": "There is no silicon channel, gate metal or fixed charge, and the layer was put at the interface by hand. The potentials have no explicit long-range electrostatics. PET-MAD's energies favour large dipoles more than r²SCAN's do, so it probably exaggerates differences between layers. The slab's free faces can set its gap. The melt's height is fixed by an assumed volume for each oxide, which the added thickness mostly repeats.", "note": "This is one small glass. Its step scatters from glass to glass by 0.6 to 1.2 V, depending on the layer, so only the mean of many is a prediction. A state's shares are as the DFT code divides it among the atoms, and another division would give other shares.", "zero_of_the_shifts": "The blank only adds HfO₂ to HfO₂, which should shift nothing, yet its vacuum step lies 0.26 ± 0.05 V from that of the stack with no layer, for an unknown cause. So the zero of these shifts is unsure by about that much, and those from the blank were mostly more negative than the measured ones.", "threshold_shift_of_all_cells_V": {"mean": -0.654, "standard_error": 0.082, "cells": 128, "mean_from_the_stack_with_no_layer": -0.389}, "r2SCAN": {"vacuum_step_hafnia_less_silica_eV": -1.332, "slab_gap_eV": 4.147, "highest_filled_state_shares": {"Si": 0.0, "O": 0.9, "Hf": 0.04, "Sc": 0.02, "Li": 0.04}, "lowest_empty_state_shares": {"Si": 0.0, "O": 0.4, "Hf": 0.6, "Sc": 0.0, "Li": 0.0}, "threshold_shift_V": -0.141, "largest_force_left_eV_per_angstrom": 0.117, "dopants": {"Li": {"effective_coordination_number": 3.3, "oxygen_bond_angstrom": 1.957, "share_of_its_oxygens_on_Si": 0.43, "share_of_its_oxygens_on_Hf": 0.57}, "Sc": {"effective_coordination_number": 4.53, "oxygen_bond_angstrom": 2.045, "share_of_its_oxygens_on_Si": 0.24, "share_of_its_oxygens_on_Hf": 0.76}}, "Si_O_Si_bridges": 44, "oxygens_on_one_Si": 8, "O_O_bonds": 0}, "structure_from_the_learned_potentials": {"cell_angstrom": [10.5, 10.5, 28.0], "elements": "Si Si O O O O O Si O O Si O O O Si O O O Si O O Si Si O O O O Si O O O O Si O Si O Si O Si O O O O O Si O Si Si Si O O Si Si O O O O O O Si O O O O O Si O Si Si O Si O O O O Hf O Hf Hf Hf O O O O O O Hf Hf Hf O O O Hf Hf Hf O O O O O Hf O O O O Hf Hf O O Hf O Hf O O O Hf Hf O O O Hf Hf O O Hf O Hf Hf O Hf O Hf O O O O O O O O O O O O Sc Sc Li Li Sc O Li O Sc Li O O O O O O", "tags": "0001110101000000110010010001101100011110110111111000000001011011000101102221221221121121121221121121222211112222121212121211112221221111111122221111111111111111", "positions_angstrom": [[7.484, 8.54, 6.165], [7.099, 0.85, 6.154], [1.597, 6.34, 5.823], [5.738, 0.297, 11.785], [5.676, 4.258, 12.065], [8.378, 10.369, 11.415], [4.735, 9.194, 8.832], [1.524, 7.941, 11.123], [6.748, 2.186, 5.287], [0.342, 0.636, 10.93], [2.865, 2.581, 6.29], [6.34, 3.605, 7.398], [8.898, 7.745, 6.212], [1.711, 3.65, 5.854], [1.023, 4.974, 6.464], [5.766, 0.5, 7.054], [3.205, 4.67, 12.81], [8.113, 4.688, 11.902], [5.43, 6.338, 5.929], [4.28, 2.982, 5.65], [7.217, 2.33, 11.001], [6.027, 9.98, 8.304], [9.657, 0.68, 7.984], [10.01, 2.997, 11.429], [5.428, 6.012, 7.544], [2.886, 7.628, 7.78], [1.308, 4.886, 8.067], [4.099, 3.851, 11.821], [1.566, 6.552, 10.262], [9.919, 5.189, 6.273], [6.753, 0.331, 9.434], [10.383, 5.305, 12.916], [6.574, 5.019, 8.181], [10.076, 2.051, 8.778], [5.82, 3.424, 5.857], [1.713, 2.701, 10.131], [7.073, 0.711, 10.943], [4.01, 2.292, 12.36], [5.378, 0.291, 16.011], [6.456, 7.503, 5.499], [3.899, 1.197, 10.013], [9.995, 5.141, 10.128], [7.07, 8.876, 7.713], [1.88, 7.732, 12.672], [6.938, 3.916, 11.107], [6.636, 4.672, 9.729], [9.74, 4.587, 11.645], [4.193, 0.865, 11.579], [9.778, 9.948, 10.65], [3.097, 2.569, 7.89], [2.08, 8.963, 5.694], [1.762, 10.338, 6.524], [2.645, 7.499, 6.175], [8.332, 1.097, 7.174], [2.472, 10.2, 7.968], [7.482, 9.965, 5.354], [10.321, 6.966, 8.223], [2.537, 8.838, 10.198], [4.007, 6.961, 5.486], [0.591, 5.877, 9.182], [6.228, 9.409, 15.907], [2.395, 1.121, 5.769], [9.467, 9.98, 9.056], [3.944, 3.811, 10.192], [0.201, 0.15, 6.854], [9.241, 6.435, 7.102], [7.943, 5.784, 7.794], [0.242, 2.123, 10.294], [3.154, 8.936, 8.702], [10.483, 8.568, 11.084], [3.165, 2.567, 9.476], [5.884, 4.93, 5.201], [5.6, 4.217, 20.782], [5.602, 7.718, 20.776], [8.127, 0.724, 20.977], [8.25, 5.579, 17.195], [8.124, 7.722, 20.973], [4.343, 0.717, 22.36], [0.27, 0.482, 18.706], [9.593, 4.22, 22.372], [2.873, 7.714, 20.967], [9.831, 9.146, 17.744], [7.275, 7.462, 17.056], [0.352, 0.73, 20.778], [3.283, 10.394, 12.43], [1.681, 5.947, 19.093], [4.344, 4.216, 22.365], [5.462, 4.217, 18.564], [2.466, 7.885, 14.566], [5.633, 2.47, 22.74], [4.507, 7.384, 16.961], [0.349, 4.218, 20.789], [9.593, 7.721, 22.36], [5.918, 7.375, 15.214], [0.26, 4.378, 18.703], [3.194, 2.463, 22.794], [1.514, 9.489, 19.171], [9.685, 6.095, 18.53], [0.385, 9.472, 22.723], [9.266, 3.658, 17.573], [1.761, 9.468, 21.255], [0.351, 7.716, 20.778], [2.877, 0.721, 20.969], [3.194, 9.466, 22.781], [10.193, 2.978, 14.836], [7.983, 9.801, 17.15], [2.665, 2.576, 17.253], [3.951, 4.246, 16.953], [8.443, 5.976, 22.793], [9.596, 0.722, 22.363], [5.604, 0.728, 20.78], [1.757, 2.468, 21.268], [1.674, 7.572, 16.845], [5.633, 9.469, 22.727], [0.807, 1.248, 16.877], [7.009, 5.97, 21.265], [9.468, 1.991, 16.313], [8.125, 4.221, 20.985], [1.443, 4.262, 17.084], [3.195, 5.97, 22.791], [5.74, 7.464, 18.569], [7.012, 9.472, 21.264], [1.324, 2.424, 19.068], [2.837, 2.548, 15.242], [5.528, 1.03, 18.711], [4.138, 2.505, 18.727], [4.342, 7.715, 22.355], [1.757, 5.965, 21.267], [8.446, 9.471, 22.791], [2.92, 6.053, 17.388], [0.384, 5.972, 22.739], [7.009, 2.472, 21.27], [4.357, 5.935, 18.929], [7.257, 7.245, 13.867], [6.505, 9.516, 18.888], [8.934, 0.174, 15.635], [6.904, 5.903, 19.133], [8.893, 0.915, 18.186], [6.683, 2.548, 19.193], [4.832, 0.65, 14.566], [8.445, 2.47, 22.799], [5.633, 5.969, 22.732], [0.385, 2.467, 22.742], [2.874, 4.217, 20.982], [0.404, 4.776, 14.835], [2.86, 0.802, 14.198], [5.07, 9.648, 13.296], [8.945, 6.609, 13.859], [3.799, 4.431, 14.745], [1.851, 9.749, 14.88], [0.31, 9.866, 15.928], [4.17, 0.485, 17.127], [0.54, 7.738, 18.53], [6.563, 5.581, 13.265], [2.404, 5.83, 15.164], [5.384, 5.509, 14.75], [6.57, 1.086, 16.876], [6.67, 4.424, 17.03], [9.39, 5.781, 15.561], [4.333, 8.201, 14.243]]}, "structure_after_r2SCAN": {"cell_angstrom": [10.5, 10.5, 28.0], "elements": "Si Si O O O O O Si O O Si O O O Si O O O Si O O Si Si O O O O Si O O O O Si O Si O Si O Si O O O O O Si O Si Si Si O O Si Si O O O O O O Si O O O O O Si O Si Si O Si O O O O Hf O Hf Hf Hf O O O O O O Hf Hf Hf O O O Hf Hf Hf O O O O O Hf O O O O Hf Hf O O Hf O Hf O O O Hf Hf O O O Hf Hf O O Hf O Hf Hf O Hf O Hf O O O O O O O O O O O O Sc Sc Li Li Sc O Li O Sc Li O O O O O O", "tags": "0001110101000000110010010001101100011110110111111000000001011011000101102221221221121121121221121121222211112222121212121211112221221111111122221111111111111111", "positions_angstrom": [[7.484, 8.54, 6.165], [7.099, 0.85, 6.154], [1.597, 6.34, 5.823], [5.746, 0.334, 11.775], [5.693, 4.244, 12.048], [8.381, 10.356, 11.411], [4.735, 9.194, 8.832], [1.514, 7.934, 11.116], [6.748, 2.186, 5.287], [0.343, 0.629, 10.912], [2.865, 2.581, 6.29], [6.34, 3.605, 7.398], [8.898, 7.745, 6.212], [1.711, 3.65, 5.854], [1.023, 4.974, 6.464], [5.766, 0.5, 7.054], [3.208, 4.719, 12.734], [8.129, 4.682, 11.885], [5.43, 6.338, 5.929], [4.28, 2.982, 5.65], [7.26, 2.326, 10.98], [6.027, 9.98, 8.304], [9.657, 0.68, 7.984], [10.046, 2.997, 11.427], [5.428, 6.012, 7.544], [2.886, 7.628, 7.78], [1.308, 4.886, 8.067], [4.11, 3.883, 11.772], [1.556, 6.539, 10.268], [9.919, 5.189, 6.273], [6.761, 0.325, 9.429], [10.407, 5.333, 12.865], [6.574, 5.019, 8.181], [10.076, 2.051, 8.778], [5.82, 3.424, 5.857], [1.74, 2.688, 10.138], [7.087, 0.711, 10.935], [3.991, 2.325, 12.301], [5.378, 0.338, 15.906], [6.456, 7.503, 5.499], [3.944, 1.217, 9.969], [9.982, 5.125, 10.094], [7.07, 8.876, 7.713], [1.867, 7.755, 12.664], [6.956, 3.906, 11.098], [6.654, 4.656, 9.72], [9.753, 4.586, 11.62], [4.203, 0.894, 11.538], [9.779, 9.942, 10.642], [3.097, 2.569, 7.89], [2.08, 8.963, 5.694], [1.762, 10.338, 6.524], [2.645, 7.499, 6.175], [8.332, 1.097, 7.174], [2.472, 10.2, 7.968], [7.482, 9.965, 5.354], [10.321, 6.966, 8.223], [2.529, 8.824, 10.188], [4.007, 6.961, 5.486], [0.588, 5.873, 9.178], [6.231, 9.459, 15.803], [2.395, 1.121, 5.769], [9.464, 9.979, 9.048], [3.964, 3.843, 10.142], [0.201, 0.15, 6.854], [9.241, 6.435, 7.102], [7.943, 5.784, 7.794], [0.262, 2.118, 10.285], [3.154, 8.936, 8.702], [10.473, 8.558, 11.07], [3.186, 2.581, 9.465], [5.884, 4.93, 5.201], [5.604, 4.27, 20.67], [5.606, 7.77, 20.663], [8.131, 0.776, 20.864], [8.265, 5.626, 17.105], [8.128, 7.775, 20.861], [4.347, 0.77, 22.247], [0.258, 0.538, 18.593], [9.597, 4.272, 22.259], [2.877, 7.767, 20.854], [9.835, 9.186, 17.62], [7.281, 7.503, 16.942], [0.356, 0.783, 20.666], [3.278, 10.416, 12.363], [1.694, 6.0, 18.982], [4.348, 4.268, 22.253], [5.472, 4.258, 18.451], [2.482, 7.943, 14.547], [5.637, 2.522, 22.627], [4.521, 7.438, 16.862], [0.353, 4.27, 20.676], [9.597, 7.773, 22.248], [5.939, 7.42, 15.113], [0.27, 4.434, 18.6], [3.198, 2.516, 22.682], [1.516, 9.547, 19.06], [9.699, 6.143, 18.436], [0.389, 9.525, 22.61], [9.279, 3.707, 17.493], [1.765, 9.521, 21.143], [0.355, 7.769, 20.665], [2.881, 0.773, 20.857], [3.198, 9.518, 22.668], [10.153, 3.058, 14.756], [7.985, 9.84, 17.033], [2.659, 2.634, 17.153], [3.958, 4.296, 16.86], [8.447, 6.028, 22.681], [9.6, 0.774, 22.251], [5.608, 0.78, 20.668], [1.761, 2.52, 21.156], [1.704, 7.629, 16.744], [5.636, 9.521, 22.615], [0.776, 1.327, 16.771], [7.013, 6.023, 21.152], [9.423, 2.049, 16.209], [8.129, 4.273, 20.873], [1.445, 4.324, 16.976], [3.198, 6.023, 22.679], [5.756, 7.516, 18.459], [7.016, 9.525, 21.151], [1.33, 2.478, 18.958], [2.821, 2.613, 15.148], [5.527, 1.073, 18.602], [4.138, 2.549, 18.615], [4.346, 7.768, 22.242], [1.761, 6.017, 21.155], [8.45, 9.524, 22.679], [2.941, 6.101, 17.301], [0.387, 6.025, 22.627], [7.013, 2.524, 21.158], [4.372, 5.987, 18.833], [7.286, 7.298, 13.772], [6.528, 9.563, 18.784], [8.92, 0.226, 15.519], [6.918, 5.952, 19.018], [8.881, 0.951, 18.08], [6.684, 2.589, 19.077], [4.833, 0.706, 14.465], [8.449, 2.523, 22.686], [5.637, 6.022, 22.619], [0.389, 2.52, 22.63], [2.877, 4.269, 20.87], [0.434, 4.831, 14.795], [2.851, 0.862, 14.113], [5.051, 9.674, 13.222], [8.991, 6.678, 13.774], [3.822, 4.482, 14.664], [1.862, 9.812, 14.81], [0.291, 9.949, 15.81], [4.172, 0.518, 17.019], [0.547, 7.796, 18.422], [6.608, 5.609, 13.209], [2.425, 5.873, 15.085], [5.414, 5.552, 14.666], [6.563, 1.149, 16.76], [6.688, 4.466, 16.928], [9.412, 5.869, 15.484], [4.338, 8.241, 14.17]]}, "run_times": ["melt and quench of 2 cells with the learned potential PET-MAD, 64 runs (160 atoms): 2,253 to 5,041 s each on 4 vCPUs (AMD EPYC, Intel Xeon).", "r²SCAN relaxation, 128 runs (160 atoms): 98 to 742 s each on 16 vCPUs (AMD EPYC, Intel Xeon).", "HSE06 single point, 4 runs (160 atoms): 437 to 565 s each on 16 vCPUs (AMD EPYC)."]}